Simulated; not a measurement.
{"formula": "Bi4V2O11", "space_group": "P-1", "property": "point defect", "of": {"defect": "V on Bi's site", "site": ["Bi", "2i", 0.2617, 0.085, 0.346]}, "method": {"name": "HSE06 supercell at one k-point, with the atoms held where r²SCAN left them after a search in PBEsol, and corrected for its size", "program": "VASP 6.6.1, with our DFT code for the band gap and the permittivities, and pydefect 0.10.1 for the correction"}, "notes": ["Only the nearest neighbours are listed, so longer bonds may be left out.", "In such a compound of Bi and V, HSE06's gap may be too wide as well as too narrow, and the levels' depths err with it."], "caution": "Some of these results are doubtful; see the notes after them.", "structure": {"cell": {"a": 5.675, "b": 5.665, "c": 8.167, "alpha": 72.41, "beta": 86.84, "gamma": 85.68}, "sites": [["Bi", "2i", 0.2508, 0.4685, 0.6642], ["Bi", "2i", 0.2617, 0.085, 0.346], ["V", "2i", 0.2283, 0.7528, 0.0264], ["O", "1a", 0, 0, 0], ["O", "2i", 0.0168, 0.7629, 0.4939], ["O", "2i", 0.1142, 0.4876, 0.1516], ["O", "2i", 0.3386, 0.7291, 0.8324], ["O", "2i", 0.4376, 0.8053, 0.1438], ["O", "2i", 0.4877, 0.2574, 0.4879]], "relaxed_in": "r²SCAN", "starting_structure": "a calculated one from the Alexandria database"}, "values": {"host_band_gap_eV": 3.3, "stable_charges": [2, 1, 0], "further_charges_may_be_stable": true, "transition_levels": [{"charges": "+2/+1", "above_valence_band_eV": 2.0, "below_conduction_band_eV": 1.3}, {"charges": "+1/0", "above_valence_band_eV": 2.5, "below_conduction_band_eV": 0.8}]}, "ground_state": {"method": "r²SCAN", "program": "our DFT code", "energy_above_hull_meV_per_atom": 11, "magnetic_order": "none"}, "notes_on_the_results": {"notes": ["Charges from +2 to 0 were calculated, in a supercell of 68 atoms whose images lie 10.1 Å apart. There, at one mean-value k-point, away from Γ, VASP relaxed 18 defect structures with PBEsol, and then, with r²SCAN, the best at each charge that the defect held. A relaxation stops, often at its first step in the second functional, once it is predicted to gain under 4 meV more in the first or 8 meV in the second, and that gain is counted. One that runs out of steps may have up to 50 meV left. The size correction (after Kumagai and Oba) uses a static permittivity of 26 to 53 by axis. Of two sites it is on the one that is lowest at a charge of +2, by 0.42 eV in PBEsol. Its other charges were started only there, and on another site its levels may differ.", "VASP then ran HSE06 on four of the defect's structures and on the perfect cell, with the atoms held. Those are the states that were stable in r²SCAN or might become so, with any other spin that lay lowest in PBEsol but that neither of the two could hold, and the hybrid hasn't tested any other charge. The valence-band top is the perfect cell's highest level, moved by r²SCAN's step from its k-point to the true top, and the gap of 3.3 eV is HSE06's by our DFT code. These values leave out spin–orbit coupling, which narrows the ground state's gap by 0.08 eV.", "As the Fermi level rises through the gap, the defect's charge goes from +2 to +1, then 0. (+2/+1) lies 2.00 eV above the valence-band top and 1.30 eV below the conduction-band bottom. (+1/0) lies 2.50 eV above the valence-band top and 0.80 eV below the conduction-band bottom. No negative state was found to be stable in the gap.", "Counting from the valence-band top, the study from r²SCAN's energies, in the same gap, has (+2/+1) at 2.38 eV; (+1/0) unsettled at 2.62 eV. That study's energy at a charge of +1 isn't plain r²SCAN's, whose self-interaction tends to spread a carrier. The trapped electron's energy is taken from its orbital, as calculated in the same structure without that carrier.", "At a charge of +2, it has 5 O at 1.60 to 2.06 Å, where Bi had 6 O at 2.23 to 2.72 Å (of which 1 O is now 3.59 Å away), and lies 0.8 Å off the site, and one O atom has moved 1.8 Å towards the defect's site. At a charge of +1, with one unpaired electron and 84% of the atoms' spin on one V, it has 5 O at 1.61 to 2.04 Å, where Bi had 6 O at 2.23 to 2.72 Å (of which 1 O is now 3.49 Å away), and lies 0.7 Å off the site, and one O atom has moved 1.8 Å towards the defect's site. At a charge of 0, with two unpaired electrons and 86% of the atoms' spin on two V, it has 5 O at 1.71 to 2.08 Å, where Bi had 6 O at 2.23 to 2.72 Å (of which 1 O is now 3.39 Å away), and lies 0.6 Å off the site, and one O atom has moved 1.0 Å towards the defect's site.", "At a charge of +2, HSE06 leaves a force of 1.3 eV/Å, net of any in the perfect cell, on an atom, so that state might gain up to some tenths of an eV by relaxing. With self-interaction taken out, the study in r²SCAN traps an electron 0.92 eV from the conduction-band bottom, at a charge of +1. Methods can differ by half an eV or more on such a carrier, even on one structure.", "At a charge of +2 at least one starting structure didn't settle, or rearranged the whole cell, and is left out. Where V has a partly filled d or f shell, its levels are less sure, since its structures and spins come from semilocal functionals, and a hybrid too can misplace such a shell. No run was made at a negative charge, since the search stops where PBEsol shows no level of the defect's own for more electrons, so such a state isn't ruled out.", "The remaining notes are on the crystal's structure and ground state.", "Such an estimate is often off by about 10 meV per atom. The estimate rests on a structure that a learned potential relaxed, and DFT didn't.", "Another structure of this formula, one from the Materials Project in space group P2_1/c, lies 5 meV per atom below the crystal.", "Without spin–orbit coupling, a wide gap in r²SCAN of an oxide of Bi is typically within about 10% of the measured edge of absorption."], "on_the_method": {"known_error": "This sort of defect wasn't checked systematically, but donors' levels deeper than 0.1 eV were 0.3 eV from measured ones on average, and anion vacancies' 0.5 eV."}}, "run_times": {"this_property": ["Our DFT code, r²SCAN single point (17 atoms, 48 k-points): 12 s on 4 vCPUs (AMD EPYC).", "Our DFT code, HSE06 single point with band energies (17 atoms, 48 k-points, bands at 2 k-points): 2.3 min on 16 vCPUs (AMD EPYC).", "Our DFT code, r²SCAN single point with band energies (17 atoms, 80 k-points, bands at 4 k-points): 10 s on 16 vCPUs (AMD EPYC).", "Our DFT code, r²SCAN DFPT Γ-point phonons, permittivity and Born charges with their ground state (17 atoms, 72 k-points, further k-points of its own for the field's response): 67 s on 16 vCPUs (AMD EPYC).", "Our DFT code, r²SCAN DFPT Γ-point phonons with their ground state (17 atoms, 280 k-points): 4.5 min on 16 vCPUs (AMD EPYC).", "pydefect, finite-size charge corrections, 20 runs: 2 to 5 s each on 4 vCPUs (AMD EPYC), summing to 53 s.", "Its runs, timed or not, include those on the perfect crystal, and the semilocal search for the defect's structures."]}}